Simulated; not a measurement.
{"material": "ErSi on β-Ga₂O₃(100)", "family": "contacts to zinc oxide and gallium oxide", "design": {"semiconductor": "beta-Ga2O3", "face": "(100)", "contact": "ErSi"}, "name": "ErSi on β-Ga₂O₃(100)", "semiconductor": "beta-Ga2O3", "semiconductor_face": "(100)", "contact": "ErSi", "contact_structure": "CrB type", "contact_space_group": "Cmcm", "spin": "none, so any magnetic order is left out", "terminating_element": null, "segregated_element": null, "method": "Periodic cells of alternating semiconductor and contact, each with two interfaces and its own orientation of the contact, which takes the strain. The learned potential PET-MAD chose each cell's endings and arrangement. The DFT code then relaxed all but the semiconductor's middle in r²SCAN (PAW, 480 eV). That build's own runs of the bulk crystals set its energies and levels against tables of the crystals' lattices, energies of formation and HSE06 band edges. A barrier joins r²SCAN's Fermi level to the bulk's HSE06 band edges through the electrostatic potential in that middle. It and the interface energy are means of the cell's two interfaces. The interface energy is against the bulk semiconductor and the strained contact, whose strain energy is the learned potential's, at the chemical potentials given, which are in the middle of any range that is left free, and against the pure element for any added atoms. That with no reservoir has each cell at the potentials that favour it least, of those that the two crystals allow. A relaxation has settled once its forces are under 0.12 eV/Å and the next step promises under 0.03 eV, or once they are under 0.35 eV/Å and two steps have gained under 0.03 eV.", "check_against_measurements": {"summary": "This method failed its comparison with measurements on such contacts. Against published electron barriers of 28 contacts on ZnO and β-Ga₂O₃, it was 0.57 eV off (root mean square), and 0.28 eV too low on average. The difference between two contacts was 0.75 eV off, which is worse than the 0.25 eV of predicting none, as it makes barriers vary with the metal far more than measured ones do. Compounds and interface energies are unchecked. That comparison came before the search was made to favour stoichiometric faces, and a rerun of most of its cases was still worse than predicting none. The calculated gaps of ZnO and β-Ga₂O₃ are only 2.50 and 4.19 eV, against a measured 3.35 (as quoted in Allen's thesis, University of Canterbury, 2008) and 4.88 (as quoted by Mock et al., Physical Review B 96, 245205, 2017), so hole barriers are probably too low. So these values are this method's, and aren't known to be a real contact's.", "properties": {}}, "notes": ["the 4f electrons of Er are held in the core, as for a trivalent atom", "every interface is clean and at 0 K; the search lets the outer 3 to 4 Å of each crystal mix, which for a reactive metal can take up most or all of the contact, as that may be only 11 Å thick", "the search is short and can miss the lowest arrangement, and the barriers have no image lowering or band bending", "the k-mesh is shifted to leave out the zone's centre, so states at a band's very edge aren't sampled; a negative barrier means that the Fermi level lies in the band, and its size is rough", "the learned potential was given Y in place of Er", "in choosing the cells, any more or less O than a stoichiometric face has was priced at whichever end of the semiconductor's range of chemical potentials favours it least"], "caution": "Some of these results are doubtful; see the notes after them.", "electron_barrier_eV": 0.11, "hole_barrier_eV": 4.08, "hse06_band_gap_eV": 4.19, "interface_energy_J_per_m2": -3.77, "interface_energy_with_no_reservoir_J_per_m2": -1.0, "values_are": "means over the cells", "cells_without_a_result": 0, "barrier_standard_error_eV": 0.28, "barrier_standard_error_is": "from the difference between a cell's two interfaces", "chemical_potentials_against_the_elements_eV": {"Ga": -2.61, "O": -1.74, "Er": -0.88, "Si": -0.88}, "cells": [{"contact_face": "(021)", "contact_strains_percent": [1.1, -3.6], "area_angstrom2": 52.9, "formula": "Er21Ga50O84Si16", "electron_barrier_eV": 0.21, "hole_barrier_eV": 3.97, "interface_energy_J_per_m2": -4.28, "rough_electron_barriers_at_the_semiconductors_upper_and_lower_faces_from_the_field_in_its_middle_eV": [-0.28, 0.71], "k_mesh": [4, 4, 1], "largest_force_eV_per_angstrom": 0.112, "relaxation_settled": true, "thickest_mixed_layer_angstrom": 0.8, "contact_atoms": 37, "contact_atoms_over_3.6_angstrom_from_the_semiconductors": 20, "structure_from_the_learned_potential": {"lattice_angstrom": [[3.038, 5.808, 0.0], [-6.077, 5.808, 0.0], [1.956, 2.025, 41.539]], "species": ["Si", "Si", "Si", "Si", "O", "Er", "Er", "Er", "Er", "O", "O", "Ga", "O", "O", "O", "O", "O", "O", "O", "O", "O", "Ga", "Ga", "Ga", "Ga", "Ga", "Ga", "O", "O", "O", "O", "O", "O", "Ga", "Ga", "Ga", "Ga", "Ga", "Ga", "O", "O", "O", "O", "O", "O", "O", "O", "O", "O", "O", "O", "Ga", "Ga", "Ga", "Ga", "Ga", "Ga", "O", "O", "O", "O", "O", "O", "Ga", "Ga", "Ga", "Ga", "Ga", "Ga", "O", "O", "O", "O", "O", "O", "O", "O", "O", "O", "O", "O", "Ga", "Ga", "Ga", "Ga", "Ga", "Ga", "O", "O", "O", "O", "O", "O", "Ga", "Ga", "Ga", "Ga", "Ga", "Ga", "O", "O", "O", "O", "O", "O", "O", "O", "O", "O", "O", "O", "Ga", "Ga", "Ga", "Ga", "Ga", "Ga", "O", "O", "O", "O", "O", "O", "Ga", "Ga", "Ga", "Ga", "Ga", "O", "O", "Ga", "O", "O", "O", "O", "O", "O", "Er", "Ga", "O", "O", "O", "O", "Er", "Er", "Er", "Er", "Si", "Si", "Si", "Si", "Er", "Er", "Er", "Er", "Si", "Si", "Si", "Si", "Er", "Er", "Er", "Er", "Si", "Si", "Si", "Si", "Er", "Er", "Er", "Er"], "cartesian_positions_angstrom": [[-3.324, 8.751, -16.202], [-0.046, 5.866, -16.121], [-1.736, 10.266, -15.441], [-1.537, 1.732, -15.494], [-2.781, 6.076, -14.271], [-1.395, 7.759, -13.862], [1.719, 4.4, -13.58], [-1.596, 4.455, -13.447], [-4.633, 6.898, -13.36], [-0.008, 5.95, -13.188], [0.027, 2.913, -12.95], [1.435, 7.26, -12.876], [-3.165, 8.548, -12.898], [-2.877, 2.894, -12.705], [2.749, 5.95, -12.667], [-4.551, 7.356, -11.028], [-1.511, 4.318, -11.038], [-1.53, 7.426, -11.032], [1.513, 4.209, -11.007], [-1.528, 10.056, -10.953], [-1.531, 1.656, -10.918], [-3.015, 8.717, -10.878], [0.028, 2.963, -10.832], [-3.102, 2.997, -10.769], [-1.505, 5.884, -10.016], [1.537, 5.796, -10.021], [-4.565, 5.812, -9.978], [0.017, 5.856, -9.0], [-3.024, 5.85, -8.986], [-0.011, 0.058, -8.976], [-3.047, 8.702, -8.929], [0.0, 2.913, -8.92], [-3.041, 2.912, -8.879], [1.522, 2.924, -7.859], [-1.541, 8.735, -7.847], [-1.51, 2.925, -7.843], [0.003, 5.744, -7.038], [-3.035, 5.74, -7.035], [-3.043, 11.552, -7.027], [1.519, 4.531, -6.988], [-4.563, 4.538, -6.991], [-1.511, 4.534, -6.983], [-4.558, 7.149, -6.89], [-1.52, 7.148, -6.889], [1.522, 7.149, -6.885], [-3.039, 5.961, -5.06], [0.0, 0.154, -5.056], [0.002, 5.962, -5.058], [-3.038, 8.578, -4.931], [0.0, 2.77, -4.931], [0.0, 8.578, -4.931], [-1.519, 7.369, -4.864], [-4.557, 7.369, -4.864], [-1.519, 1.561, -4.864], [-3.038, 4.38, -4.054], [-3.038, 10.188, -4.054], [0.0, 4.38, -4.054], [-1.519, 4.423, -3.02], [-4.557, 4.423, -3.02], [1.519, 4.423, -3.02], [-1.519, 7.234, -2.931], [-4.557, 7.234, -2.931], [1.519, 7.234, -2.931], [0.0, 7.276, -1.897], [-3.038, 7.276, -1.897], [0.0, 1.469, -1.897], [-1.519, 4.288, -1.087], [-1.519, 10.096, -1.087], [1.519, 4.288, -1.087], [0.0, 3.079, -1.02], [-3.038, 3.079, -1.02], [-3.038, 8.886, -1.02], [0.0, 5.69, -0.913], [-3.038, 5.69, -0.913], [-3.038, 11.498, -0.913], [-1.519, 4.504, 0.913], [-4.557, 4.504, 0.913], [1.519, 4.504, 0.913], [-1.519, 7.116, 1.02], [-4.557, 7.116, 1.02], [1.519, 7.116, 1.02], [0.0, 5.907, 1.087], [-3.038, 5.907, 1.087], [0.0, 0.099, 1.087], [-1.519, 2.918, 1.897], [-1.519, 8.726, 1.897], [1.519, 2.918, 1.897], [0.0, 2.961, 2.931], [-3.038, 2.961, 2.931], [-3.038, 8.769, 2.931], [0.0, 5.772, 3.02], [-3.038, 5.772, 3.02], [-3.038, 11.58, 3.02], [1.519, 5.814, 4.054], [-1.519, 5.814, 4.054], [-4.557, 5.814, 4.054], [0.0, 2.826, 4.864], [0.0, 8.634, 4.864], [-3.038, 8.634, 4.864], [-4.557, 7.424, 4.931], [-1.519, 1.616, 4.931], [-1.519, 7.424, 4.931], [1.522, 4.234, 5.075], [-1.518, 4.236, 5.077], [-1.523, 10.041, 5.076], [-3.029, 3.055, 6.909], [-3.06, 8.856, 6.914], [0.017, 3.034, 6.923], [0.014, 5.641, 6.998], [-3.04, 11.469, 7.032], [-3.054, 5.637, 7.051], [-4.576, 4.446, 7.025], [-1.507, 4.444, 7.034], [1.521, 4.442, 7.052], [0.03, 7.261, 7.811], [-3.088, 7.27, 7.85], [0.033, 1.46, 7.898], [-1.52, 7.287, 8.826], [1.528, 7.279, 8.92], [-1.563, 10.156, 9.001], [-1.484, 4.346, 9.012], [-4.552, 7.273, 9.024], [1.51, 4.327, 9.066], [-3.049, 4.438, 9.917], [-3.041, 10.086, 10.063], [-0.004, 4.363, 10.104], [-1.552, 7.172, 10.675], [1.517, 7.248, 10.805], [-0.026, 8.588, 10.884], [-0.029, 6.016, 11.01], [-4.486, 7.354, 10.995], [-3.003, 5.922, 11.05], [-2.929, 8.521, 11.059], [-0.029, 2.772, 11.101], [2.956, 5.867, 11.118], [-4.683, 7.228, 12.98], [-1.491, 1.507, 13.039], [-3.0, 3.231, 12.998], [2.991, 5.814, 13.037], [-4.604, 4.626, 13.276], [-1.394, 4.632, 13.705], [1.672, 4.519, 13.73], [-1.513, 7.538, 13.858], [0.107, 2.904, 14.009], [-3.184, 6.087, 14.321], [0.206, 6.172, 14.498], [-2.613, 9.337, 14.878], [0.084, 0.403, 15.971], [-2.948, 3.202, 16.081], [-4.344, 7.781, 16.634], [-1.318, 4.818, 16.766], [1.415, 4.599, 17.865], [-1.628, 7.471, 17.89], [-4.11, 5.082, 17.942], [-1.039, 2.164, 17.961], [-4.433, 7.683, 19.184], [-1.398, 4.774, 19.188], [-2.76, 9.31, 19.844], [0.278, 6.409, 19.847], [-0.076, 0.296, 20.992], [-3.118, 3.188, 21.031], [-2.553, 6.582, 21.166], [0.496, 3.69, 21.166], [-2.881, 9.181, 22.332], [0.13, 6.314, 22.375], [-4.278, 4.994, 22.965], [-1.212, 2.117, 22.988], [-4.562, 7.628, 24.194], [-1.606, 4.728, 24.184], [-0.907, 8.067, 24.769], [2.053, 5.247, 24.333]]}, "structure_relaxed_in_r2scan": {"lattice_angstrom": [[3.038, 5.808, 0.0], [-6.077, 5.808, 0.0], [2.008, 2.056, 41.241]], "species": ["Si", "Si", "Si", "Si", "O", "Er", "Er", "Er", "Er", "O", "O", "Ga", "O", "O", "O", "O", "O", "O", "O", "O", "O", "Ga", "Ga", "Ga", "Ga", "Ga", "Ga", "O", "O", "O", "O", "O", "O", "Ga", "Ga", "Ga", "Ga", "Ga", "Ga", "O", "O", "O", "O", "O", "O", "O", "O", "O", "O", "O", "O", "Ga", "Ga", "Ga", "Ga", "Ga", "Ga", "O", "O", "O", "O", "O", "O", "Ga", "Ga", "Ga", "Ga", "Ga", "Ga", "O", "O", "O", "O", "O", "O", "O", "O", "O", "O", "O", "O", "Ga", "Ga", "Ga", "Ga", "Ga", "Ga", "O", "O", "O", "O", "O", "O", "Ga", "Ga", "Ga", "Ga", "Ga", "Ga", "O", "O", "O", "O", "O", "O", "O", "O", "O", "O", "O", "O", "Ga", "Ga", "Ga", "Ga", "Ga", "Ga", "O", "O", "O", "O", "O", "O", "Ga", "Ga", "Ga", "Ga", "Ga", "O", "O", "Ga", "O", "O", "O", "O", "O", "O", "Er", "Ga", "O", "O", "O", "O", "Er", "Er", "Er", "Er", "Si", "Si", "Si", "Si", "Er", "Er", "Er", "Er", "Si", "Si", "Si", "Si", "Er", "Er", "Er", "Er", "Si", "Si", "Si", "Si", "Er", "Er", "Er", "Er"], "cartesian_positions_angstrom": [[-3.32, 8.73, -16.061], [-0.065, 5.797, -15.997], [-1.742, 10.246, -15.339], [-1.537, 1.66, -15.427], [-2.785, 6.077, -14.125], [-1.422, 7.746, -13.734], [1.732, 4.421, -13.505], [-1.576, 4.438, -13.474], [-4.661, 6.933, -13.369], [-0.028, 5.92, -13.073], [0.056, 2.944, -12.9], [1.422, 7.242, -12.906], [-3.184, 8.555, -12.835], [-2.867, 2.913, -12.691], [2.773, 5.957, -12.594], [-4.547, 7.363, -10.999], [-1.517, 4.322, -11.016], [-1.525, 7.441, -11.006], [1.516, 4.212, -10.962], [-1.53, 10.041, -10.887], [-1.534, 1.674, -10.9], [-3.02, 8.721, -10.868], [0.026, 2.964, -10.857], [-3.084, 3.009, -10.775], [-1.501, 5.887, -10.02], [1.542, 5.818, -10.033], [-4.566, 5.821, -9.976], [0.021, 5.864, -8.985], [-3.02, 5.859, -8.968], [-0.014, 0.061, -8.955], [-3.047, 8.702, -8.898], [-0.001, 2.918, -8.909], [-3.038, 2.914, -8.861], [1.516, 2.931, -7.863], [-1.536, 8.742, -7.851], [-1.508, 2.932, -7.849], [0.005, 5.747, -7.048], [-3.033, 5.743, -7.043], [-3.043, 11.552, -7.031], [1.517, 4.531, -6.956], [-4.56, 4.54, -6.96], [-1.509, 4.536, -6.956], [-4.561, 7.154, -6.867], [-1.517, 7.152, -6.866], [1.522, 7.153, -6.862], [-3.039, 5.968, -5.033], [0.0, 0.161, -5.028], [0.001, 5.97, -5.031], [-3.038, 8.578, -4.931], [0.0, 2.77, -4.931], [0.0, 8.578, -4.931], [-1.519, 7.369, -4.864], [-4.557, 7.369, -4.864], [-1.519, 1.561, -4.864], [-3.038, 4.38, -4.054], [-3.038, 10.188, -4.054], [0.0, 4.38, -4.054], [-1.519, 4.423, -3.02], [-4.557, 4.423, -3.02], [1.519, 4.423, -3.02], [-1.519, 7.234, -2.931], [-4.557, 7.234, -2.931], [1.519, 7.234, -2.931], [0.0, 7.276, -1.897], [-3.038, 7.276, -1.897], [0.0, 1.469, -1.897], [-1.519, 4.288, -1.087], [-1.519, 10.096, -1.087], [1.519, 4.288, -1.087], [0.0, 3.079, -1.02], [-3.038, 3.079, -1.02], [-3.038, 8.886, -1.02], [0.0, 5.69, -0.913], [-3.038, 5.69, -0.913], [-3.038, 11.498, -0.913], [-1.519, 4.504, 0.913], [-4.557, 4.504, 0.913], [1.519, 4.504, 0.913], [-1.519, 7.116, 1.02], [-4.557, 7.116, 1.02], [1.519, 7.116, 1.02], [0.0, 5.907, 1.087], [-3.038, 5.907, 1.087], [0.0, 0.099, 1.087], [-1.519, 2.918, 1.897], [-1.519, 8.726, 1.897], [1.519, 2.918, 1.897], [0.0, 2.961, 2.931], [-3.038, 2.961, 2.931], [-3.038, 8.769, 2.931], [0.0, 5.772, 3.02], [-3.038, 5.772, 3.02], [-3.038, 11.58, 3.02], [1.519, 5.814, 4.054], [-1.519, 5.814, 4.054], [-4.557, 5.814, 4.054], [0.0, 2.826, 4.864], [0.0, 8.634, 4.864], [-3.038, 8.634, 4.864], [-4.557, 7.424, 4.931], [-1.519, 1.616, 4.931], [-1.519, 7.424, 4.931], [1.518, 4.231, 5.056], [-1.518, 4.233, 5.058], [-1.524, 10.038, 5.058], [-3.032, 3.05, 6.888], [-3.059, 8.856, 6.892], [0.008, 3.035, 6.906], [0.011, 5.651, 6.984], [-3.046, 11.48, 7.009], [-3.056, 5.654, 7.009], [-4.577, 4.454, 7.048], [-1.515, 4.451, 7.05], [1.519, 4.446, 7.072], [0.029, 7.263, 7.848], [-3.09, 7.272, 7.875], [0.018, 1.463, 7.927], [-1.523, 7.296, 8.832], [1.521, 7.281, 8.941], [-1.563, 10.177, 9.001], [-1.507, 4.356, 8.998], [-4.559, 7.276, 9.007], [1.516, 4.351, 9.048], [-3.057, 4.436, 9.96], [-3.045, 10.132, 10.091], [-0.011, 4.377, 10.089], [-1.555, 7.21, 10.708], [1.517, 7.255, 10.88], [-0.037, 8.604, 10.918], [-0.046, 6.028, 10.969], [-4.5, 7.367, 11.036], [-3.006, 5.953, 11.026], [-2.949, 8.534, 11.006], [-0.025, 2.778, 11.031], [2.953, 5.879, 11.156], [-4.679, 7.272, 12.971], [-1.504, 1.519, 12.972], [-2.981, 3.236, 13.06], [3.01, 5.84, 13.161], [-4.592, 4.613, 13.217], [-1.376, 4.633, 13.652], [1.628, 4.479, 13.728], [-1.53, 7.519, 13.741], [0.097, 2.9, 14.09], [-3.179, 6.09, 14.263], [0.168, 6.146, 14.414], [-2.612, 9.3, 14.804], [0.082, 0.353, 15.871], [-2.944, 3.146, 15.983], [-4.317, 7.746, 16.532], [-1.315, 4.793, 16.648], [1.407, 4.552, 17.761], [-1.615, 7.412, 17.79], [-4.104, 5.039, 17.834], [-1.036, 2.125, 17.856], [-4.45, 7.622, 19.084], [-1.393, 4.724, 19.081], [-2.724, 9.293, 19.682], [0.316, 6.402, 19.685], [-0.072, 0.25, 20.839], [-3.099, 3.143, 20.906], [-2.532, 6.57, 20.998], [0.52, 3.682, 21.01], [-2.865, 9.155, 22.193], [0.129, 6.276, 22.256], [-4.25, 4.968, 22.803], [-1.188, 2.091, 22.825], [-4.532, 7.603, 23.98], [-1.565, 4.708, 23.989], [-0.886, 8.086, 24.575], [2.106, 5.228, 24.145]]}}, {"contact_face": "(021)", "contact_strains_percent": [1.1, -3.6], "area_angstrom2": 52.9, "formula": "Er22Ga51O83Si16", "electron_barrier_eV": -0.0, "hole_barrier_eV": 4.19, "interface_energy_J_per_m2": -3.26, "rough_electron_barriers_at_the_semiconductors_upper_and_lower_faces_from_the_field_in_its_middle_eV": [-0.25, 0.25], "k_mesh": [4, 4, 1], "largest_force_eV_per_angstrom": 0.118, "relaxation_settled": true, "thickest_mixed_layer_angstrom": 1.9, "contact_atoms": 38, "contact_atoms_over_3.6_angstrom_from_the_semiconductors": 21, "structure_from_the_learned_potential": {"lattice_angstrom": [[3.038, 5.808, 0.0], [-6.077, 5.808, 0.0], [0.231, -0.868, 42.991]], "species": ["Er", "Er", "Si", "Si", "Si", "Si", "Er", "O", "Er", "Er", "Er", "O", "O", "O", "Ga", "O", "O", "O", "O", "O", "Ga", "O", "Ga", "O", "Ga", "Ga", "Ga", "Ga", "O", "O", "O", "O", "O", "O", "Ga", "Ga", "Ga", "Ga", "Ga", "Ga", "O", "O", "O", "O", "O", "O", "O", "O", "O", "O", "O", "O", "Ga", "Ga", "Ga", "Ga", "Ga", "Ga", "O", "O", "O", "O", "O", "O", "Ga", "Ga", "Ga", "Ga", "Ga", "Ga", "O", "O", "O", "O", "O", "O", "O", "O", "O", "O", "O", "O", "Ga", "Ga", "Ga", "Ga", "Ga", "Ga", "O", "O", "O", "O", "O", "O", "Ga", "Ga", "Ga", "Ga", "Ga", "Ga", "O", "O", "O", "O", "O", "O", "O", "O", "O", "O", "O", "O", "Ga", "Ga", "Ga", "Ga", "Ga", "Ga", "O", "O", "O", "O", "O", "O", "Ga", "Ga", "Ga", "Ga", "Ga", "O", "Ga", "O", "O", "O", "O", "O", "O", "Ga", "O", "Er", "Ga", "Er", "O", "O", "O", "Er", "O", "Er", "Er", "Er", "Si", "Si", "Si", "Si", "Er", "Er", "Er", "Er", "Si", "Si", "Si", "Si", "Er", "Er", "Er", "Er", "Si", "Si", "Si", "Si", "Er", "Er"], "cartesian_positions_angstrom": [[-3.131, 2.96, -17.126], [-0.085, 0.034, -17.041], [-2.778, 8.979, -15.986], [0.197, 6.131, -15.927], [-4.373, 7.344, -15.387], [-1.515, 4.538, -15.401], [-1.374, 2.041, -13.843], [-1.879, 4.819, -13.743], [1.523, 4.31, -13.647], [-4.21, 4.476, -13.613], [-1.85, 7.034, -13.466], [-0.126, 0.144, -13.373], [-0.201, 8.414, -12.977], [-2.932, 8.905, -12.868], [-4.7, 7.081, -12.806], [0.248, 2.828, -12.728], [-1.602, 7.334, -11.088], [-4.467, 4.302, -11.08], [-1.528, 1.62, -11.084], [1.517, 4.311, -11.051], [-3.024, 2.875, -10.9], [-1.551, 4.218, -10.946], [-3.006, 8.831, -10.867], [-4.556, 7.421, -10.898], [-0.046, 3.028, -10.787], [1.524, 5.886, -10.052], [-1.529, 5.806, -10.001], [-4.53, 5.794, -9.936], [0.011, 5.864, -9.018], [-0.01, 0.038, -9.006], [-3.026, 8.745, -8.96], [-3.019, 5.872, -8.951], [-0.023, 8.683, -8.959], [-0.0, 2.893, -8.904], [-1.544, 2.921, -7.872], [-1.519, 8.722, -7.866], [1.534, 2.926, -7.865], [0.003, 5.74, -7.046], [-3.043, 11.554, -7.035], [-3.036, 5.738, -7.012], [-4.561, 4.533, -7.019], [-1.519, 4.53, -7.012], [1.523, 4.534, -7.007], [1.514, 7.148, -6.906], [-4.552, 7.149, -6.905], [-1.519, 7.148, -6.896], [-3.039, 5.959, -5.063], [0.003, 0.152, -5.07], [-0.001, 5.957, -5.071], [-3.038, 8.578, -4.931], [0.0, 2.77, -4.931], [0.0, 8.578, -4.931], [-1.519, 7.369, -4.864], [-4.557, 7.369, -4.864], [-1.519, 1.561, -4.864], [-3.038, 4.38, -4.054], [-3.038, 10.188, -4.054], [0.0, 4.38, -4.054], [-1.519, 4.423, -3.02], [-4.557, 4.423, -3.02], [1.519, 4.423, -3.02], [-1.519, 7.234, -2.931], [-4.557, 7.234, -2.931], [1.519, 7.234, -2.931], [0.0, 7.276, -1.897], [-3.038, 7.276, -1.897], [0.0, 1.469, -1.897], [-1.519, 4.288, -1.087], [-1.519, 10.096, -1.087], [1.519, 4.288, -1.087], [0.0, 3.079, -1.02], [-3.038, 3.079, -1.02], [-3.038, 8.886, -1.02], [0.0, 5.69, -0.913], [-3.038, 5.69, -0.913], [-3.038, 11.498, -0.913], [-1.519, 4.504, 0.913], [-4.557, 4.504, 0.913], [1.519, 4.504, 0.913], [-1.519, 7.116, 1.02], [-4.557, 7.116, 1.02], [1.519, 7.116, 1.02], [0.0, 5.907, 1.087], [-3.038, 5.907, 1.087], [0.0, 0.099, 1.087], [-1.519, 2.918, 1.897], [-1.519, 8.726, 1.897], [1.519, 2.918, 1.897], [0.0, 2.961, 2.931], [-3.038, 2.961, 2.931], [-3.038, 8.769, 2.931], [0.0, 5.772, 3.02], [-3.038, 5.772, 3.02], [-3.038, 11.58, 3.02], [1.519, 5.814, 4.054], [-1.519, 5.814, 4.054], [-4.557, 5.814, 4.054], [0.0, 2.826, 4.864], [0.0, 8.634, 4.864], [-3.038, 8.634, 4.864], [-4.557, 7.424, 4.931], [-1.519, 1.616, 4.931], [-1.519, 7.424, 4.931], [1.512, 4.239, 5.091], [-1.513, 4.237, 5.089], [-1.517, 10.046, 5.086], [-3.042, 8.866, 6.9], [-3.032, 3.032, 6.914], [-0.003, 3.037, 6.93], [-3.034, 5.622, 7.037], [-3.047, 11.441, 7.064], [0.0, 5.622, 7.087], [-4.558, 4.431, 7.048], [-1.52, 4.418, 7.056], [1.516, 4.429, 7.062], [-3.04, 7.264, 7.79], [-0.015, 1.453, 7.865], [0.024, 7.261, 7.868], [-1.537, 7.358, 8.869], [-4.539, 7.302, 8.885], [1.526, 7.269, 8.977], [-1.515, 10.147, 9.047], [-1.55, 4.239, 9.05], [1.535, 4.29, 9.09], [-0.024, 4.246, 10.065], [-3.048, 4.382, 10.078], [-3.013, 10.197, 10.076], [-1.519, 7.222, 10.722], [-4.502, 7.292, 10.745], [-0.101, 5.93, 10.863], [1.476, 7.149, 10.874], [-3.021, 6.015, 11.022], [0.015, 2.67, 11.122], [-5.945, 5.951, 11.128], [-2.992, 8.61, 11.155], [-0.091, 8.631, 11.197], [1.165, 6.905, 12.79], [-3.321, 9.263, 13.174], [-4.039, 7.568, 13.467], [0.152, 0.798, 13.511], [0.512, 5.079, 13.456], [-2.65, 3.029, 13.524], [-1.712, 8.622, 14.31], [-1.019, 2.309, 14.95], [-2.663, 4.71, 15.05], [-3.076, 6.888, 15.344], [-5.17, 5.968, 15.51], [-0.75, 4.191, 16.141], [-1.415, 9.792, 16.278], [1.966, 6.557, 16.518], [-4.069, 9.66, 17.457], [-0.873, 6.957, 17.496], [-2.578, 5.361, 18.298], [0.411, 2.385, 18.386], [-2.292, 2.708, 19.416], [-5.325, 5.562, 19.512], [0.205, 5.108, 19.568], [-2.849, 8.004, 19.513], [0.55, 2.516, 20.797], [-2.492, 5.413, 20.754], [1.893, 6.684, 21.422], [-1.146, 9.567, 21.41], [-3.819, 9.9, 22.592], [-0.776, 6.981, 22.589], [-1.344, 3.594, 22.758], [-4.381, 6.506, 22.748], [2.063, 6.803, 23.939], [-1.002, 9.719, 23.892], [0.38, 5.164, 24.603], [-2.663, 8.104, 24.568], [0.725, 2.544, 25.821], [-2.327, 5.492, 25.657]]}, "structure_relaxed_in_r2scan": {"lattice_angstrom": [[3.038, 5.808, 0.0], [-6.077, 5.808, 0.0], [0.227, -0.916, 42.79]], "species": ["Er", "Er", "Si", "Si", "Si", "Si", "Er", "O", "Er", "Er", "Er", "O", "O", "O", "Ga", "O", "O", "O", "O", "O", "Ga", "O", "Ga", "O", "Ga", "Ga", "Ga", "Ga", "O", "O", "O", "O", "O", "O", "Ga", "Ga", "Ga", "Ga", "Ga", "Ga", "O", "O", "O", "O", "O", "O", "O", "O", "O", "O", "O", "O", "Ga", "Ga", "Ga", "Ga", "Ga", "Ga", "O", "O", "O", "O", "O", "O", "Ga", "Ga", "Ga", "Ga", "Ga", "Ga", "O", "O", "O", "O", "O", "O", "O", "O", "O", "O", "O", "O", "Ga", "Ga", "Ga", "Ga", "Ga", "Ga", "O", "O", "O", "O", "O", "O", "Ga", "Ga", "Ga", "Ga", "Ga", "Ga", "O", "O", "O", "O", "O", "O", "O", "O", "O", "O", "O", "O", "Ga", "Ga", "Ga", "Ga", "Ga", "Ga", "O", "O", "O", "O", "O", "O", "Ga", "Ga", "Ga", "Ga", "Ga", "O", "Ga", "O", "O", "O", "O", "O", "O", "Ga", "O", "Er", "Ga", "Er", "O", "O", "O", "Er", "O", "Er", "Er", "Er", "Si", "Si", "Si", "Si", "Er", "Er", "Er", "Er", "Si", "Si", "Si", "Si", "Er", "Er", "Er", "Er", "Si", "Si", "Si", "Si", "Er", "Er"], "cartesian_positions_angstrom": [[-3.154, 2.945, -17.054], [-0.112, 0.016, -17.016], [-2.815, 8.99, -15.932], [0.182, 6.131, -15.844], [-4.41, 7.335, -15.389], [-1.566, 4.54, -15.343], [-1.353, 1.997, -13.807], [-1.956, 4.904, -13.708], [1.545, 4.281, -13.672], [-4.209, 4.468, -13.562], [-1.843, 7.078, -13.482], [-0.207, 0.135, -13.262], [-0.171, 8.412, -12.928], [-2.912, 8.913, -12.837], [-4.693, 7.057, -12.82], [0.242, 2.852, -12.718], [-1.589, 7.338, -11.056], [-4.469, 4.274, -11.025], [-1.516, 1.626, -11.019], [1.521, 4.302, -10.992], [-3.018, 2.869, -10.911], [-1.544, 4.207, -10.887], [-3.012, 8.822, -10.871], [-4.57, 7.45, -10.856], [-0.032, 3.019, -10.792], [1.532, 5.88, -10.032], [-1.529, 5.81, -9.996], [-4.526, 5.808, -9.961], [0.01, 5.866, -8.984], [0.006, 0.036, -8.977], [-3.023, 8.744, -8.927], [-3.025, 5.867, -8.931], [-0.02, 8.684, -8.926], [-0.001, 2.908, -8.871], [-1.543, 2.928, -7.872], [-1.517, 8.73, -7.864], [1.535, 2.93, -7.867], [0.004, 5.738, -7.049], [-3.038, 11.551, -7.04], [-3.036, 5.737, -7.017], [-4.558, 4.528, -6.965], [-1.52, 4.527, -6.965], [1.526, 4.53, -6.966], [1.516, 7.15, -6.875], [-4.551, 7.153, -6.872], [-1.52, 7.151, -6.865], [-3.039, 5.967, -5.032], [0.003, 0.16, -5.038], [0.0, 5.965, -5.04], [-3.038, 8.578, -4.931], [0.0, 2.77, -4.931], [0.0, 8.578, -4.931], [-1.519, 7.369, -4.864], [-4.557, 7.369, -4.864], [-1.519, 1.561, -4.864], [-3.038, 4.38, -4.054], [-3.038, 10.188, -4.054], [0.0, 4.38, -4.054], [-1.519, 4.423, -3.02], [-4.557, 4.423, -3.02], [1.519, 4.423, -3.02], [-1.519, 7.234, -2.931], [-4.557, 7.234, -2.931], [1.519, 7.234, -2.931], [0.0, 7.276, -1.897], [-3.038, 7.276, -1.897], [0.0, 1.469, -1.897], [-1.519, 4.288, -1.087], [-1.519, 10.096, -1.087], [1.519, 4.288, -1.087], [0.0, 3.079, -1.02], [-3.038, 3.079, -1.02], [-3.038, 8.886, -1.02], [0.0, 5.69, -0.913], [-3.038, 5.69, -0.913], [-3.038, 11.498, -0.913], [-1.519, 4.504, 0.913], [-4.557, 4.504, 0.913], [1.519, 4.504, 0.913], [-1.519, 7.116, 1.02], [-4.557, 7.116, 1.02], [1.519, 7.116, 1.02], [0.0, 5.907, 1.087], [-3.038, 5.907, 1.087], [0.0, 0.099, 1.087], [-1.519, 2.918, 1.897], [-1.519, 8.726, 1.897], [1.519, 2.918, 1.897], [0.0, 2.961, 2.931], [-3.038, 2.961, 2.931], [-3.038, 8.769, 2.931], [0.0, 5.772, 3.02], [-3.038, 5.772, 3.02], [-3.038, 11.58, 3.02], [1.519, 5.814, 4.054], [-1.519, 5.814, 4.054], [-4.557, 5.814, 4.054], [0.0, 2.826, 4.864], [0.0, 8.634, 4.864], [-3.038, 8.634, 4.864], [-4.557, 7.424, 4.931], [-1.519, 1.616, 4.931], [-1.519, 7.424, 4.931], [1.512, 4.234, 5.055], [-1.515, 4.229, 5.053], [-1.517, 10.038, 5.052], [-3.045, 8.866, 6.864], [-3.032, 3.03, 6.884], [0.001, 3.041, 6.887], [-3.033, 5.631, 6.981], [-3.042, 11.45, 7.01], [-0.003, 5.635, 7.033], [-4.555, 4.432, 7.067], [-1.52, 4.42, 7.077], [1.516, 4.438, 7.083], [-3.043, 7.261, 7.786], [-0.011, 1.456, 7.857], [0.02, 7.254, 7.882], [-1.547, 7.386, 8.839], [-4.541, 7.3, 8.856], [1.537, 7.294, 8.937], [-1.512, 10.166, 9.037], [-1.542, 4.268, 9.04], [1.533, 4.309, 9.07], [-0.02, 4.282, 10.114], [-3.041, 4.387, 10.101], [-3.017, 10.194, 10.094], [-1.537, 7.261, 10.719], [-4.509, 7.289, 10.739], [-0.084, 6.035, 10.715], [1.488, 7.175, 10.876], [-3.027, 6.037, 10.983], [0.011, 2.65, 11.065], [-5.944, 5.955, 11.122], [-3.004, 8.6, 11.116], [-0.083, 8.669, 11.226], [1.162, 6.895, 12.771], [-3.336, 9.289, 13.248], [-4.051, 7.572, 13.502], [0.132, 0.841, 13.559], [0.443, 5.137, 13.508], [-2.668, 2.972, 13.558], [-1.678, 8.557, 14.352], [-1.012, 2.281, 14.935], [-2.636, 4.678, 15.045], [-3.06, 6.844, 15.332], [-5.164, 5.94, 15.485], [-0.727, 4.146, 16.112], [-1.414, 9.787, 16.227], [1.971, 6.495, 16.482], [-4.032, 9.639, 17.436], [-0.849, 6.941, 17.439], [-2.551, 5.315, 18.235], [0.427, 2.34, 18.314], [-2.265, 2.685, 19.353], [-5.292, 5.543, 19.439], [0.22, 5.08, 19.482], [-2.836, 7.952, 19.439], [0.577, 2.504, 20.745], [-2.469, 5.38, 20.701], [1.892, 6.648, 21.313], [-1.162, 9.51, 21.289], [-3.818, 9.885, 22.488], [-0.761, 6.957, 22.491], [-1.366, 3.53, 22.662], [-4.396, 6.447, 22.639], [2.049, 6.76, 23.832], [-1.004, 9.67, 23.796], [0.354, 5.104, 24.442], [-2.686, 8.049, 24.41], [0.69, 2.508, 25.664], [-2.341, 5.445, 25.502]]}}], "notes_on_the_results": {"notes": ["in cells 1 and 2 one or more of the contact's atoms have at least four O neighbours, as in their oxide, which the mixed layer's thickness can miss; the barrier is that of this reacted interface", "in cells 1 and 2 the two interfaces together hold much more O than the semiconductor's formula gives, as the search could add and remove atoms; a real contact with less O to draw on could have another barrier", "at electron barriers under 0.31 eV the Fermi level is inside r²SCAN's own conduction band, whose electrons may hold the barrier up", "in 1 of its 2 cells the two crystals have mixed, so the interface isn't abrupt: the barrier there is that of the mixed layer found, and not of the contact's own crystal and face, and the interface energy includes the heat of that reaction, as far as this thin cell and short search let it go", "the search could add or remove atoms at the chemical potentials given, as if from a reservoir, and the interface energy includes what that gained; had the two crystals been their only source, with pure elements left over, the same cells would give −1.00 J/m², or less if those elements reacted in turn", "the valence edge is the highest level on the k-mesh, without spin–orbit coupling, so the gap and the hole barrier may be a little over this method's converged values", "the bulk lattices, and any relaxation that isn't's, with its printed forces, are from older builds, which hold a lanthanide's 4f shell in the core by other PAW files: pslibrary's, with an added f projector"]}, "run_times": ["structure search with the learned potential PET-MAD, 2 runs (171 to 172 atoms): 971 to 1,220 s each on 16 vCPUs (AMD EPYC).", "r²SCAN relaxation, 2 runs (171 to 172 atoms): 242 to 355 s each on 16 vCPUs (Intel Xeon).", "r²SCAN single point of a contact's cell, 2 runs (171 to 172 atoms): 114 to 207 s each on 32 vCPUs (Intel Xeon).", "r²SCAN single point of the bulk semiconductor in the DFT code (10 atoms): 6 s on 16 vCPUs (AMD EPYC).", "r²SCAN single points of the bulk references in the DFT code, 5 runs (2 to 10 atoms): 3 to 8 s each on 8 vCPUs (AMD EPYC, Intel Xeon).", "r²SCAN single points of the bulk references in the DFT code (2 atoms): 5 s on 16 vCPUs (AMD EPYC)."]}